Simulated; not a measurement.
{"formula": "Sr2IrPt3Sb4", "space_group": "P-4m2", "property": "optical response and colour of a metal", "method": {"name": "r²SCAN", "program": "dft", "known_error": "In our tests on 21 metals, its reflectance near 633 nm missed the measured one by 4 percentage points in the median, but by 19 to 28 in copper, TiN and AuAl₂, and in an earlier test by 38 in VN."}, "notes": ["The spectrum is that of independent particles, without local fields or spin–orbit coupling. The free electrons' damping isn't calculated, but taken as 0.1 eV. The transitions between bands are smeared by 0.1 eV, and their lifetimes, which would smooth peaks and dips, are left out.", "A reflectance is a flat surface's at normal incidence, and the colour is that of its mirror reflection in daylight. They and ε are means over polarisations. The film is free-standing and has that mean ε, and the sunlight is AM1.5G. The sphere is far smaller than the wavelength, and a value for a range is a mean over photon energy.", "The lowest plasmon is taken as the first energy at which ε₁ rises through zero with an ε₂ under 2, or under 5 if that zero is sharp. The strongest peak of energy loss can lie far higher. Over 8 eV ε₁ often grazes zero, so the plasmon can be many eV wide, and another zero could have counted. Its energy hasn't been tested against measurement."], "values": {"unscreened_plasma_energy_of_free_electrons_eV": 4.12, "least_unscreened_plasma_energy_over_polarisations_eV": 2.41, "polarisation_of_plasmon_and_onset": "across c", "lowest_plasmon_eV": 14.03, "interband_onset_eV": null, "reflectance_percent": {"450 nm": 36, "550 nm": 47, "633 nm": 51, "650 nm": 53}, "permittivity_at_633_nm": {"ε1": -3.0, "ε2": 12}, "interband_ε2": {"0.5 eV": 39, "0.75 eV": 32, "1 eV": 27, "1.25 eV": 23, "1.5 eV": 20, "2 eV": 11, "3 eV": 8.3, "5 eV": 8.2}, "plasmonic_quality_−ε1/ε2_at_633_nm": 0.26, "colour_CIELAB": {"L*": 74, "a*": -1, "b*": 12, "C*": 12}, "sunlight_absorbed_by_an_opaque_piece_percent": 44, "daylight_through_a_10_nm_film_percent": 38, "width_of_hyperbolic_range_eV": 0.0, "absorption_of_a_small_sphere_in_water_um2_per_um3": {"400 to 700 nm": 24, "700 to 1350 nm": 6.5}, "mean_interband_ε2_from_800_to_2500_nm": 28}, "structure": {"cell": {"a": 4.693, "c": 10.515}, "sites": [["Sr", "2g", 0, 0.5, 0.2437], ["Ir", "1a", 0, 0, 0], ["Pt", "1b", 0.5, 0.5, 0], ["Pt", "2g", 0, 0.5, 0.6259], ["Sb", "1c", 0.5, 0.5, 0.5], ["Sb", "1d", 0, 0, 0.5], ["Sb", "2g", 0, 0.5, 0.8775]], "relaxed_in": "r²SCAN", "starting_structure": "a calculated one from the Alexandria database"}, "ground_state": {"method": "r²SCAN", "program": "dft", "energy_above_hull_meV_per_atom": 66, "magnetic_order": "none"}, "notes_on_the_results": {"notes": ["The free electrons' plasma energy is 4.12 eV (4.8 across c and 2.4 along c). The plasmon is given for light polarised across c, where the crystal conducts best. That polarisation's ε₁ first rises through zero at 2.82 eV, but with an ε₂ of 8.1 that is too damped to count as a plasmon. The lowest zero that is sharp, or has little loss, is the plasmon at 14.03 eV.", "Up to 8 eV, the mean ε₂ of the transitions between bands has a local peak of 8.3 at 5.1 eV. For light polarised across c, the ε₂ of the transitions between bands is already over 1 at 0.3 eV, the lowest energy that is looked at, so no onset is given. A clear window, in which it stays under 1 just above the plasmon, is looked for only where the plasmon lies under 5 eV.", "At 633 nm, depending on the polarisation, it reflects 52% across c and 47% along c, a contrast of 5 points.", "The absorption of a small sphere of it in water has no strong, clear peak between 0.5 and 5 eV. The sphere's plasmon needs ε₁ near −3.5 and a small ε₂.", "From 0.37 eV to 1.17 eV, ε₁ is negative for one polarisation and positive for another, and that is the widest of several such stretches. But to count as hyperbolic it has to be larger in size than ε₂ in both, and no such range is 0.05 eV wide. Within that stretch it comes nearest at 0.49 eV, where ε is −98 + 57i across c and 21 + 45i along c."]}, "run_times": {"this_property": ["r²SCAN single point with independent-particle optics (10 atoms, 256 k-points, 128-point k-mesh for the optics, 174 bands, k·p interpolation between the k-points): 1.8 min on 4 vCPUs (AMD EPYC)."]}}